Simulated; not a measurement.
{"formula": "MgV4O10", "space_group": "P-1", "property": "band gap and magnetic moments under pressure", "method": {"name": "r²SCAN+U (U = 1 eV on V), from cells of slightly less and more volume with the shape and atoms relaxed, at 0 K", "program": "dft", "known_error": "In our tests of r²SCAN on nine mostly stiff crystals without moments, the gap's dE/d ln V was on average 1.0 eV from the measured one and its dE/dP 7 meV per GPa, though a soft crystal's error per GPa can be many times that, and those tests say nothing of a magnet's slopes."}, "notes": ["The remaining notes are on the crystal's structure and ground state.", "r²SCAN+U can choose the wrong magnetic order, or give one to a crystal that really has none.", "A U can give moments to a compound with one d electron that really has none, as it does the metal SrVO₃, and VO₂, whose ions really pair."], "caution": "Some of these results are doubtful; see the notes after them.", "values": {"gap_slope_with_pressure_meV_per_GPa": -26.7, "gap_slope_with_log_volume_eV": 0.8, "least_direct_gap_slope_with_log_volume_eV": 0.95, "log_moment_slope_with_log_volume": 0.04, "hydrostatic_bulk_modulus_GPa": 30.0}, "structure": {"cell": {"a": 4.971, "b": 6.514, "c": 6.553, "alpha": 79.54, "beta": 91.04, "gamma": 89.53}, "sites": [["Mg", "1a", 0, 0, 0], ["V", "2i", 0.422, 0.6943, 0.8363], ["V", "2i", 0.4422, 0.1993, 0.7034], ["O", "2i", 0.1085, 0.743, 0.8721], ["O", "2i", 0.1184, 0.161, 0.7216], ["O", "2i", 0.3962, 0.0352, 0.1776], ["O", "2i", 0.471, 0.7198, 0.5456], ["O", "2i", 0.4904, 0.3952, 0.8625]], "relaxed_in": "r²SCAN+U (U = 1 eV on V)", "starting_structure": "a calculated one from the Materials Project"}, "ground_state": {"method": "r²SCAN+U", "program": "dft", "energy_above_hull_meV_per_atom": 74, "band_gap_eV": 1.68, "magnetic_order": "ferromagnetic", "kind_of_order_is_decided_in_this_method": false}, "notes_on_the_results": {"notes": ["With 2% less and more volume (steps of 0.02 in ln V), and the shape and atoms relaxed, in the same magnetic order, the pressure changes by +0.65 and −0.55 GPa, which is a bulk modulus of 30.0 GPa. Each 1% of volume changes a by 0.90%, b by 0.06% and c by 0.05%, and the angles too.", "The r²SCAN+U gap changes by −17 meV when squeezed and by +15 meV when stretched, so dE/d ln V is 0.80 eV and dE/dP is −26.7 meV per GPa.", "The least direct gap changes by −19 meV when squeezed and by +19 meV when stretched, so its dE/d ln V is 0.95 eV and its dE/dP is −31.8 meV per GPa.", "The integral of the spin density's size, which is 0.18 μB per atom, changes by −0.10% when squeezed and by +0.08% when stretched, so d ln m/d ln V is 0.04. The net moment doesn't change.", "A slope of under 1 eV in the volume is within the method's error, so even its sign is unsure.", "The remaining notes are on the crystal's structure and ground state.", "Another structure of this formula, one from the Materials Project in space group P-1 too but with its atoms arranged differently, lies 54 meV per atom below the crystal.", "The magnetic order is undecided, since the lowest states are too close to rank with confidence.", "The gap depends on the order: in r²SCAN+U and on the same k-points, another state, with opposed spins and no net moment, has a gap that is 0.17 eV wider."]}, "run_times": {"this_property": ["r²SCAN+U relaxation in a fixed cell, 11 runs (15 atoms, 192 k-points, spin-polarised): from 22 s (4 steps) to 3.0 min (5 steps) on 16 vCPUs, summing to 12 min.", "r²SCAN+U single point with band energies, 3 runs (15 atoms, 192 k-points, bands at 95 k-points, spin-polarised): 13 to 19 s each on 16 vCPUs, summing to 45 s.", "Together these used 3.3 vCPU-hours."]}}